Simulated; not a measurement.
{"formula": "C12H12N6O2", "space_group": "P2_1/c", "property": "effective masses", "method": {"name": "r²SCAN+rVV10 without spin–orbit coupling or phonons, as the bare bands' conductivity masses, averaged over each edge's carriers at 300 K", "program": "The DFT code and BoltzTraP2 26.3.1"}, "notes": ["A carrier's mass is the harmonic mean over directions.", "The distance to the next band is the least at one k-point, among the states within 0.1 eV of the edge.", "Coordinates of k are in the reciprocal axes of the conventional cell.", "The remaining notes are on the crystal's structure and ground state.", "In a crystal of molecules, the gap in r²SCAN+rVV10 was typically 35 to 45% narrower than by G₀W₀ in our tests."], "structure": {"cell": {"a": 4.687, "b": 16.303, "c": 8.327, "beta": 113.86}, "sites": [["C", "4e", 0.0613, 0.0875, 0.1752], ["C", "4e", 0.081, 0.5359, 0.485], ["C", "4e", 0.0945, 0.0882, 0.6393], ["C", "4e", 0.198, 0.7162, 0.7945], ["C", "4e", 0.2245, 0.1339, 0.7948], ["C", "4e", 0.3344, 0.6709, 0.9477], ["H", "4e", 0.0964, 0.5913, 0.2577], ["H", "4e", 0.091, 0.1498, 0.1353], ["H", "4e", 0.2169, 0.0369, 0.6137], ["H", "4e", 0.3168, 0.7313, 0.2696], ["H", "4e", 0.286, 0.0634, 0.2638], ["H", "4e", 0.5638, 0.687, 0.0447], ["O", "4e", 0.4919, 0.6181, 0.5726], ["N", "4e", 0.083, 0.1977, 0.8279], ["N", "4e", 0.1866, 0.6073, 0.9805], ["N", "4e", 0.3506, 0.549, 0.6098]], "relaxed_in": "r²SCAN+rVV10", "starting_structure": "a measured one from the Crystallography Open Database"}, "values": {"electron_mass_mₑ": 3.1, "electron_masses_by_direction_mₑ": {"at 8° from a": 1.5, "at 8° from the normal to the ab plane": 4.5, "along b": 12}, "electron_density_of_states_mass_mₑ": 3.1, "effective_density_of_conduction_states_at_300_K_per_cm3": 1.4e+20, "conduction_bottom_at": "zone-boundary point k = (0.5, 0, 0)", "distance_to_the_next_conduction_band_eV": 0.0, "hole_mass_mₑ": 8.5, "hole_masses_by_direction_mₑ": {"at 10° from the normal to the bc plane": 5.2, "along b": 9.1, "at 10° from c": 19}, "hole_density_of_states_mass_mₑ": 10, "effective_density_of_valence_states_at_300_K_per_cm3": 8.1e+20, "valence_top_at": "near k = (0.37, 0, −0.69)", "distance_to_the_next_valence_band_eV": 0.0}, "ground_state": {"method": "r²SCAN+rVV10", "program": "dft", "energy_above_hull_meV_per_atom": 353, "magnetic_order": "none"}, "notes_on_the_results": {"notes": ["The remaining notes are on the crystal's structure and ground state.", "Its volume ends 9% smaller than in the measured structure from which it began. The calculation leaves out thermal and zero-point expansion."], "on_the_method": {"known_error": "We have no test on crystals of molecules or on bands as narrow as its electrons' and holes', whose masses depend strongly on the functional, and whose real carriers often hop as small polarons."}}, "run_times": {"this_property": ["r²SCAN+rVV10 single point with band energies, 6 runs (64 atoms, 16 k-points): from 8 s (bands at 1 k-point) to 1.9 min (bands at 320 k-points) on 16 vCPUs (Intel Xeon), summing to 5.2 min.", "BoltzTraP2, band interpolation and Boltzmann transport (64 atoms, 12 bands, 490 irreducible k-points): 4 s on 4 vCPUs (AMD EPYC).", "Together these used 84 vCPU-minutes."]}}